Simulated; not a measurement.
{"formula": "BaAgTe2", "space_group": "P4/nmm", "property": "relaxed structure and formation energy", "method": {"name": "r²SCAN+rVV10", "program": "dft"}, "notes": ["A learned potential took the relaxation's first steps, and DFT finished it. No distortion of lower symmetry was looked for, except any that an order of spins or orbitals brings, so the crystal may be unstable against one.", "The values with spin–orbit coupling rest on a further run, with no atom moved. All the others leave it out.", "The hull is built from a list of measured and predicted phases of these elements, in the same method. Most of those were relaxed by a learned potential and then loosely by DFT, which in a few left the potential's cell as it was.", "In our tests the cohesive energies of 22 transition metals missed by 0.4 eV per atom on average, and a compound carries its elements' errors in proportion.", "The states at the Fermi level are averaged over about 0.1 eV.", "A label such as Te1 counts that element's sites, in the structure's order.", "The formation energy is relative to fcc Ag, bcc Ba and trigonal Te.", "Our list of phases has no other structure of this formula, so none was compared."], "structure": {"origin_choice": 2, "cell": {"a": 4.706, "c": 11.246}, "sites": [["Ag", "2a", 0.75, 0.25, 0], ["Ba", "2c", 0.25, 0.25, 0.2726], ["Te", "2b", 0.75, 0.25, 0.5], ["Te", "2c", 0.25, 0.25, 0.8481]], "relaxed_in": "r²SCAN+rVV10", "before_relaxation": {"source": "a calculated one from the Alexandria database", "space_group": "P4/nmm", "origin_choice": 2, "cell": {"a": 4.749, "c": 11.488}, "sites": [["Ag", "2a", 0.75, 0.25, 0], ["Ba", "2c", 0.25, 0.25, 0.2737], ["Te", "2b", 0.75, 0.25, 0.5], ["Te", "2c", 0.25, 0.25, 0.8488]]}}, "values": {"formation_energy_eV_per_atom": -1.086, "energy_above_hull_meV_per_atom": 37, "cohesive_energy_eV_per_atom": 3.69, "band_gap_eV": 0.0, "states_at_fermi_level_per_eV_per_atom": 0.12, "unenhanced_sommerfeld_coefficient_mJ_per_K2_per_mol_of_atoms": 0.28, "density_g_per_cm3": 6.67, "volume_Å3_per_atom": 31.13, "magnetic_order": "none", "formation_energy_with_spin_orbit_eV_per_atom": -1.082, "band_gap_with_spin_orbit_eV": 0.0, "states_at_fermi_level_with_spin_orbit_per_eV_per_atom": 0.12, "dimensions_of_bonding": 3, "is_polar": false, "nearest_neighbours_Å": {"Ag–Te": 2.91, "Te–Te": 3.33, "Ba–Te": 3.47}, "neighbours": {"Ag": "4 Te at 2.91 Å and 4 Ag at 3.33 Å [AgTe₄ tetrahedron]", "Ba": "8 Te (4 at 3.47 and 4 at 3.59 Å)", "Te1": "4 Te at 3.33 Å and 4 Ba at 3.47 Å", "Te2": "4 Ag at 2.91 Å and 4 Ba at 3.59 Å"}, "shortest_distances_of_other_pairs_Å": {"Ag–Ba": 3.86}, "lowest_mixture_of_other_formulas": [{"formula": "Ba3Ag2Te6", "space_group": "Imm2", "share_of_atoms": 0.688, "formation_energy_eV_per_atom": -1.217, "structure_is_from": "our own calculations"}, {"formula": "BaAg2Te2", "space_group": "Pnma", "share_of_atoms": 0.312, "formation_energy_eV_per_atom": -0.917, "structure_is_from": "the Materials Project"}], "energy_above_that_mixture_meV_per_atom": 37}, "notes_on_the_results": {"notes": ["Through its 4 Te, Ag shares edges with 4 Ag and 4 Ba, and corners with 4 Ag (Ag–Te–Ag 108°) and 8 Ba. Through its 8 Te, Ba shares faces with 4 Ba, edges with 4 Ag and 4 Ba, and corners with 8 Ag and 4 Ba.", "The relaxed crystal is itself among the listed phases, one from Alexandria.", "No lower state came from starting with parallel spins. The first, coarse run had moments, which died in the relaxation."], "on_the_method": {"known_error": "On compounds with a large volume per atom in our tests, it missed measured formation enthalpies by 0.06 eV per atom and volumes by 1.7% on average. Its competing phases and elements may have used any of our builds. Put on one zero, their energies agreed within 0.13 meV per atom in nine of ten, but about one magnetic run in fifty ended in another state."}}, "run_times": {"relaxation_and_ground_state": ["The learned potential PET-MAD, first guess at the structure, which DFT may not use (8 atoms): 11 s on 4 vCPUs (AMD EPYC).", "r²SCAN+rVV10 single point, 5 runs (8 atoms): from 8 s (128 k-points, light settings) to 16 s (384 k-points) on 4 vCPUs (AMD EPYC), summing to 64 s.", "r²SCAN+rVV10 relaxation, 3 runs (8 atoms): from 13 s to 18 s (both of those: 144 k-points, spin-polarised, 6 steps) on 16 vCPUs (AMD EPYC), summing to 46 s.", "r²SCAN+rVV10 single point with band energies (8 atoms, 196 k-points, bands at 101 k-points): 10 s on 16 vCPUs (AMD EPYC).", "r²SCAN+rVV10 single point with density of states (8 atoms, 72 k-points, 576-point k-mesh for the density of states): 20 s on 4 vCPUs (AMD EPYC).", "r²SCAN+rVV10+SOC single point with density of states (8 atoms, 72 k-points, 576-point k-mesh for the density of states): 21 s on 16 vCPUs (AMD EPYC).", "Together these used 27 vCPU-minutes."]}}